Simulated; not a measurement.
{"formula": "CaIr2Ga9", "space_group": "P6/mmm", "property": "relaxed structure and formation energy", "method": {"name": "r²SCAN", "program": "dft", "known_error": "On alloys and other crystals with few anions or none in our tests, it missed measured formation enthalpies by 0.05 eV per atom and volumes by 1.5% on average. Its competing phases and elements may have used any of our builds. Put on one zero, their energies agreed within 0.13 meV per atom in nine of ten, but about one magnetic run in fifty ended in another state."}, "notes": ["A learned potential took the relaxation's first steps, and DFT finished it. No distortion of lower symmetry was looked for, except any that an order of spins or orbitals brings, so the crystal may be unstable against one.", "The values with spin–orbit coupling rest on a further run, with no atom moved. All the others leave it out.", "The hull is built from a list of measured and predicted phases of these elements, in the same method. Most of those were relaxed by a learned potential and then loosely by DFT, which in a few left the potential's cell as it was.", "In our tests the cohesive energies of 22 transition metals missed by 0.4 eV per atom on average, and a compound carries its elements' errors in proportion.", "The states at the Fermi level are averaged over about 0.1 eV.", "A label such as Ga1 counts that element's sites, in the structure's order.", "The formation energy is relative to fcc Ca, fcc Ir and α-Ga.", "Our list of phases has no other structure of this formula, so none was compared."], "structure": {"cell": {"a": 8.129, "c": 3.835}, "sites": [["Ca", "1a", 0, 0, 0], ["Ir", "2c", "1/3", "2/3", 0], ["Ga", "3f", 0.5, 0, 0], ["Ga", "6m", 0.1997, 0.3994, 0.5]], "relaxed_in": "r²SCAN", "before_relaxation": {"source": "a calculated one from the Alexandria database", "space_group": "P6/mmm", "cell": {"a": 8.226, "c": 3.872}, "sites": [["Ca", "1a", 0, 0, 0], ["Ir", "2c", "1/3", "2/3", 0], ["Ga", "3f", 0.5, 0, 0], ["Ga", "6m", 0.1999, 0.3998, 0.5]]}}, "values": {"formation_energy_eV_per_atom": -0.393, "energy_above_hull_meV_per_atom": 53, "cohesive_energy_eV_per_atom": 3.88, "band_gap_eV": 0.0, "states_at_fermi_level_per_eV_per_atom": 0.15, "unenhanced_sommerfeld_coefficient_mJ_per_K2_per_mol_of_atoms": 0.34, "density_g_per_cm3": 7.96, "volume_Å3_per_atom": 18.29, "magnetic_order": "none", "formation_energy_with_spin_orbit_eV_per_atom": -0.388, "band_gap_with_spin_orbit_eV": 0.0, "states_at_fermi_level_with_spin_orbit_per_eV_per_atom": 0.15, "dimensions_of_bonding": 3, "is_polar": false, "nearest_neighbours_Å": {"Ir–Ga": 2.35, "Ca–Ga": 3.4}, "neighbours": {"Ca": "12 Ga at 3.40 Å and 2 Ca at 3.83 Å", "Ir": "9 Ga (3 at 2.35 and 6 at 2.69 Å) [tricapped trigonal prism]", "Ga1": "2 Ir at 2.35 Å (180° apart) and 8 Ga at 2.88 Å", "Ga2": "2 Ir at 2.69 Å, 6 Ga (2 at 2.81 and 4 at 2.88 Å) and 2 Ca at 3.40 Å [2 more Ga at 3.26 Å]"}, "shortest_distances_of_other_pairs_Å": {"Ir–Ir": 3.83}, "lowest_mixture_of_other_formulas": [{"formula": "Ir3Ga16", "space_group": "Ccce", "share_of_atoms": 0.457, "formation_energy_eV_per_atom": -0.278, "structure_is_by_analogy": true}, {"formula": "Ca2Ir3Ga9", "space_group": "Cmcm", "share_of_atoms": 0.441, "formation_energy_eV_per_atom": -0.627, "structure_is_by_analogy": true}, {"formula": "CaGa4", "space_group": "I4/mmm", "share_of_atoms": 0.102, "formation_energy_eV_per_atom": -0.422, "structure_is_from": "the Materials Project"}], "energy_above_that_mixture_meV_per_atom": 53}, "notes_on_the_results": {"notes": ["No moments survive from a start with parallel spins."]}, "run_times": {"relaxation_and_ground_state": ["The learned potential PET-MAD, first guess at the structure, which DFT may not use (12 atoms): 12 s on 4 vCPUs (AMD EPYC).", "r²SCAN single point, 4 runs (12 atoms): from 10 s (225 k-points, light settings) to 31 s (468 k-points) on 4 vCPUs (Intel Xeon), summing to 72 s.", "r²SCAN relaxation (12 atoms, 250 k-points, 5 steps): 13 s on 16 vCPUs (Intel Xeon).", "r²SCAN single point with band energies (12 atoms, 250 k-points, bands at 108 k-points): 18 s on 16 vCPUs (Intel Xeon).", "r²SCAN single point with density of states (12 atoms, 128 k-points, 1,024-point k-mesh for the density of states): 28 s on 4 vCPUs (Intel Xeon).", "r²SCAN+SOC single point with density of states (12 atoms, 128 k-points, 1,024-point k-mesh for the density of states): 42 s on 16 vCPUs (Intel Xeon).", "Together these used 27 vCPU-minutes."]}}